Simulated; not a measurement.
{"property": "hyperfine couplings of a paramagnetic defect, as ESR and ENDOR would see them", "host": "zinc-blende GaP", "formula": "GaP", "defect": "N on a site of P next to Si on a site of Ga", "symbol": "N_P–Si_Ga", "charge": 0, "spin_S": "1/2", "method": "Every coupling is calculated by DFT, and not measured, in the plane-wave PAW program VASP 6.6.1 (a patched build), with the tensors as in Szász, Hornos, Marsman and Gali (Phys. Rev. B 88, 075202). Each is under its method's name: the screened hybrid HSE06; DD-PBE0, an unscreened hybrid with a share of 1/ε∞ = 0.107 of exact exchange (with ε∞ from r²SCAN in our DFT code); the meta-GGA r²SCAN; or the GGA PBEsol. With less exact exchange a trapped carrier tends to spread further. The cell has 216 sites, on r²SCAN's lattice from our DFT code, with one mean-value k-point, a cutoff of 400 eV and the PAW files Ga_GW, N, P_GW and Si_GW. The starting structure and the spin came from an earlier search over sites, shapes and spins, in r²SCAN and HSE06 in our DFT code. HSE06 relaxed it at that spin, aiming at forces under 0.05 eV/Å. Each method was then made self-consistent at that one structure and spin, from HSE06's orbitals. To show the one k-point's error, which is probably smaller in the hybrids, PBEsol was also run on a 2×2×2 Monkhorst–Pack mesh. The contact term includes VASP's perturbative term for the core's polarisation at N, which VASP finds with a GGA's potential in every method. It leaves out the frozen core's polarisation at Ga, P and Si. No quadrupole coupling is given for Ga, as the field gradient there depends too much on the PAW file or on spin–orbit coupling. The calculation is scalar-relativistic, with no spin–orbit coupling, and so has no g shift and no orbital term. It has no vibrations either. Nuclear spins, moments and abundances are from EasySpin's table, after Stone (IAEA INDC(NDS)-0658 and 0650).", "lab_check": "For nuclei other than transition-metal guests' own, the method passed its check against 73 measured couplings of 45 centres: HSE06's median error in a coupling's size was 7%, with 65 within 30%. DD-PBE0's was 7%, r²SCAN's 10% and PBEsol's 19%. HSE06's median error in 16 measured quadrupole couplings' sizes was 8%, and 58 of 71 centres had the point group of their source's model. Signs weren't checked, and many of the measured values were read from abstracts or from others' tables. Another 8 measured centres have no finished calculation.", "known_error": "In tests in HSE06 on a few centres, the largest coupling of the atom with the most spin changed by up to 7% in a cell twice as large (5 centres, in SiC, AlN, Si₃N₄ and HfO₂), by up to 3% with a higher cutoff and finer grids (9 centres), and by under 1% when relaxed further (10). In the first two of those tests, weaker couplings changed by up to 11% and 6%. All of those were at the Γ point. For five more centres in smaller cells of InGaZnO₄, In₂O₃ and ZnO, three of them at a mean-value point, the higher cutoff and finer grids changed none by over 4%. In narrower gaps the spin reaches further, and the errors are larger: for Se⁺ in Si, in PBEsol, 512 sites on a mesh changed the nearest Si's coupling by about 20%, and a weaker one by over a factor of two. Each PAW file was tested on a few small radicals or free ions, against all-electron X2C in PySCF in the same functional, with the coupling's operator by our own code. Each isotope below has VASP's error in a for the worst test with s-like spin, and for the worst with pure p or d spin, whose a comes from polarisation alone, where there was such a test. Those errors are percentages of the all-electron HSE06 value, and a positive one lies on the side away from zero. With p or d spin, much of r²SCAN's and PBEsol's difference from HSE06 in a is this error in the core's treatment, so b and the atoms' spins compare the functionals more fairly. The field gradients weren't tested in that way. Quadrupole couplings of B, Zn, Ga, Ge and In may be somewhat off. Searching 61 defects again, with three times the random moves, found a lower state at 7 of their 183 stable charges (4%).", "definitions": "Couplings are for H = S·A·I, with the state's whole spin S, and include the sign of the isotope's magnetic moment. The isotropic part a is the contact term. The axial part b is half of the dipolar principal value of largest size, so an axial tensor has a + 2b along its axis and a − b across it. At g = 2, 28.0 MHz splits a line by 1 mT. Vzz is the electric field gradient's principal value of largest size, and η is |Vxx − Vyy|/|Vzz|. In the methods other than HSE06, b and Vzz are from the principal values whose axes lie nearest to HSE06's. An atom's spin is the net spin, in electrons, of all the space that is nearer to it than to any other atom, so a vacancy's is shared among its neighbours. The parts by angular momentum are those within its PAW sphere, which misses much of a diffuse orbital and can take in some of a neighbour's. Places are in Å from the defect's middle. They and the axes are in the Cartesian frame of the primitive cell below. A small v is a vacancy.", "notes": ["In HSE06 14% of the net spin lies on the half of the cell's atoms that are furthest from the defect and from its main spins, so its couplings probably depend on the cell's size.", "In HSE06, DD-PBE0, r²SCAN and PBEsol the spin has clearly less symmetry than the point group given, so the values there are means over unlike nuclei or directions."], "structure_in_HSE06": {"in_words": "One N lies on a 4-fold site of P, with 1 Si at 1.83 Å and 3 Ga at 2.12 to 2.14 Å. One Si lies 0.35 Å from a 4-fold site of Ga, with 1 N at 1.83 Å and 3 P at 2.32 to 2.33 Å. Those two atoms are 1.83 Å apart.", "atoms_as_element_x_y_z_spin": ["N 0.53 -0.53 -0.53 0.08", "Si -0.53 0.53 0.53 0.11", "Ga 1.80 -1.80 0.58 0.07", "Ga -0.59 -1.81 -1.83 0.07", "Ga 1.81 0.59 -1.83 0.07", "P 0.57 1.98 1.97 0.02", "P -1.98 -0.57 1.97 0.02", "P -1.97 1.97 -0.58 0.02"]}, "spin_on_all_atoms_by_element": {"HSE06": {"Ga": 0.46, "N": 0.08, "P": 0.35, "Si": 0.11}, "DD-PBE0": {"Ga": 0.45, "N": 0.08, "P": 0.37, "Si": 0.11}, "r²SCAN": {"Ga": 0.44, "N": 0.08, "P": 0.37, "Si": 0.11}, "PBEsol": {"Ga": 0.44, "N": 0.08, "P": 0.38, "Si": 0.1}, "PBEsol on the mesh": {"Ga": 0.45, "N": 0.08, "P": 0.38, "Si": 0.09}}, "isotopes": {"²⁹Si": {"I": "1/2", "γ/2π_MHz/T": -8.465, "natural_abundance_percent": 4.6832, "tests_on_radicals": {"with s-like spin": {"all_electron_a_in_HSE06_MHz": -416, "VASP's_error_percent": {"HSE06": 1, "r²SCAN": -5, "PBEsol": 2}}, "with pure p spin": {"all_electron_a_in_HSE06_MHz": -145, "VASP's_error_percent": {"HSE06": 3, "r²SCAN": -15, "PBEsol": 8}}, "VASP's_error_in_b_in_HSE06_percent": -1}}, "¹⁴N": {"I": "1", "γ/2π_MHz/T": 3.078, "Q_barn": 0.02044, "natural_abundance_percent": 99.632, "tests_on_radicals": {"with s-like spin": {"all_electron_a_in_HSE06_MHz": 127, "VASP's_error_percent": {"HSE06": 2, "r²SCAN": 13, "PBEsol": 5}}, "with pure p spin": {"all_electron_a_in_HSE06_MHz": 26.2, "VASP's_error_percent": {"HSE06": 6, "r²SCAN": 67, "PBEsol": 22}}, "VASP's_error_in_b_in_HSE06_percent": 3}}, "⁶⁹Ga": {"I": "3/2", "γ/2π_MHz/T": 10.248, "Q_barn": 0.171, "natural_abundance_percent": 60.108, "tests_on_radicals": {"with s-like spin": {"all_electron_a_in_HSE06_MHz": 1783, "VASP's_error_percent": {"HSE06": 1, "r²SCAN": -4, "PBEsol": 1}}, "with pure p spin": {"all_electron_a_in_HSE06_MHz": -310, "VASP's_error_percent": {"HSE06": 6, "r²SCAN": 39, "PBEsol": 2}}, "VASP's_error_in_b_in_HSE06_percent": 3}}, "³¹P": {"I": "1/2", "γ/2π_MHz/T": 17.251, "natural_abundance_percent": 100.0, "tests_on_radicals": {"with s-like spin": {"all_electron_a_in_HSE06_MHz": 1159, "VASP's_error_percent": {"HSE06": 2, "r²SCAN": -4, "PBEsol": 3}}, "with pure p spin": {"all_electron_a_in_HSE06_MHz": 131, "VASP's_error_percent": {"HSE06": 14, "r²SCAN": -21, "PBEsol": 31}}, "VASP's_error_in_b_in_HSE06_percent": -1}}}, "about_the_shells": "No symmetry was imposed on the runs. The approximate point group has those of the crystal's operations that keep the nearby atoms within 0.07 Å (0.2 Å in a flexible network, if its bonds match), and the main spins and their couplings within 15%, in HSE06 or on a mesh if one was run. Spins and tensors are averaged over it, since the supercell and its k-point often have less symmetry than the defect. Where they split like nuclei by more than that, the group found is too low. A shell is the nuclei of one element that lie about as far from the defect's middle and whose principal values match within about 5% of the largest, by symmetry or by chance. Its values are their mean, and its place, neighbours and axis are those of one of them. Only the defect's own atoms, those with the most spin and the most strongly coupled are given, and none that lies nearly as close to the defect's image in the next cell. The values are for one frozen structure, whose spin can be gathered on fewer atoms than ESR finds. A real centre that hops or tunnels between like distortions shows their average, and one on another of the host's sites may differ. This centre's point group is instead that of a tighter relaxation in our DFT code. Its atoms' places here fit that group too, but its main spins or their tensors depart from it by over 15%, so their means are rougher than usual.", "approximate_point_group": "C3v", "shells": [{"nucleus": "²⁹Si", "count": 1, "role": "the defect's own and the one with the most spin in HSE06", "place_Å": "-0.53 0.53 0.53", "neighbours": "1 N at 1.83 Å and 3 P at 2.32 to 2.33 Å", "spin_on_each_atom": {"HSE06": 0.112, "DD-PBE0": 0.107, "r²SCAN": 0.113, "PBEsol": 0.096, "PBEsol on the mesh": 0.093}, "spin_in_its_sphere_in_HSE06": {"s": 0.028, "p": 0.014, "d": 0.007}, "isotropic_a_MHz": {"HSE06": -265, "DD-PBE0": -258, "r²SCAN": -269, "PBEsol": -226, "PBEsol on the mesh": -201}, "axial_b_MHz": {"HSE06": -2.5, "DD-PBE0": -2.28, "r²SCAN": -1.53, "PBEsol": -2.14, "PBEsol on the mesh": -2.53}, "principal_values_in_HSE06_MHz": [-270, -262, -262], "axis_of_b_in_HSE06": "-0.58 0.58 0.58"}, {"nucleus": "¹⁴N", "count": 1, "role": "the defect's own", "place_Å": "0.53 -0.53 -0.53", "from_the_nearest_atom_with_the_most_spin_Å": 1.83, "neighbours": "1 Si at 1.83 Å and 3 Ga at 2.12 to 2.14 Å", "spin_on_each_atom": {"HSE06": 0.081, "DD-PBE0": 0.081, "r²SCAN": 0.083, "PBEsol": 0.081, "PBEsol on the mesh": 0.082}, "spin_in_its_sphere_in_HSE06": {"s": 0.064, "p": -0.008}, "isotropic_a_MHz": {"HSE06": 217, "DD-PBE0": 201, "r²SCAN": 199, "PBEsol": 177, "PBEsol on the mesh": 180}, "core's_part_of_a_in_HSE06_MHz": 6.33, "axial_b_MHz": {"HSE06": -0.17, "DD-PBE0": -0.14, "r²SCAN": -0.24, "PBEsol": -0.11, "PBEsol on the mesh": -0.08}, "principal_values_in_HSE06_MHz": [217, 217, 217], "quadrupole_coupling_eQVzz/h_MHz": {"HSE06": 0.58, "DD-PBE0": 0.56, "r²SCAN": 0.54, "PBEsol": 0.47, "PBEsol on the mesh": 0.5}, "η_in_HSE06": 0.0}, {"nucleus": "⁶⁹Ga", "count": 3, "place_Å": "1.80 -1.80 0.58", "from_the_nearest_atom_with_the_most_spin_Å": 3.29, "neighbours": "1 N at 2.12 Å and 3 P at 2.39 to 2.41 Å", "spin_on_each_atom": {"HSE06": 0.075, "DD-PBE0": 0.07, "r²SCAN": 0.068, "PBEsol": 0.062, "PBEsol on the mesh": 0.064}, "spin_in_its_sphere_in_HSE06": {"s": 0.026, "p": 0.026, "d": 0.003}, "isotropic_a_MHz": {"HSE06": 416, "DD-PBE0": 400, "r²SCAN": 415, "PBEsol": 341, "PBEsol on the mesh": 359}, "axial_b_MHz": {"HSE06": 9.63, "DD-PBE0": 9.04, "r²SCAN": 8.62, "PBEsol": 8.19, "PBEsol on the mesh": 8.14}, "principal_values_in_HSE06_MHz": [436, 407, 407], "axis_of_b_in_HSE06": "0.53 -0.53 0.67"}, {"nucleus": "⁶⁹Ga", "count": 3, "place_Å": "-3.41 3.41 0.73", "from_the_nearest_atom_with_the_most_spin_Å": 4.08, "neighbours": "4 P at 2.35 to 2.42 Å", "spin_on_each_atom": {"HSE06": 0.022, "DD-PBE0": 0.021, "r²SCAN": 0.021, "PBEsol": 0.021, "PBEsol on the mesh": 0.019}, "spin_in_its_sphere_in_HSE06": {"s": 0.01, "p": 0.008, "d": 0.002}, "isotropic_a_MHz": {"HSE06": 153, "DD-PBE0": 153, "r²SCAN": 156, "PBEsol": 144, "PBEsol on the mesh": 136}, "axial_b_MHz": {"HSE06": 4.04, "DD-PBE0": 3.84, "r²SCAN": 4.16, "PBEsol": 3.46, "PBEsol on the mesh": 3.26}, "principal_values_in_HSE06_MHz": [161, 150, 148], "axis_of_b_in_HSE06": "-0.33 0.33 0.88"}, {"nucleus": "⁶⁹Ga", "count": 3, "place_Å": "4.67 -4.67 0.71", "from_the_nearest_atom_with_the_most_spin_Å": 7.35, "neighbours": "4 P at 2.36 to 2.39 Å", "spin_on_each_atom": {"HSE06": 0.013, "DD-PBE0": 0.013, "r²SCAN": 0.013, "PBEsol": 0.013, "PBEsol on the mesh": 0.011}, "spin_in_its_sphere_in_HSE06": {"s": 0.006, "p": 0.005, "d": 0.001}, "isotropic_a_MHz": {"HSE06": 91.8, "DD-PBE0": 93.8, "r²SCAN": 94.4, "PBEsol": 93.7, "PBEsol on the mesh": 78.9}, "axial_b_MHz": {"HSE06": 2.29, "DD-PBE0": 2.18, "r²SCAN": 2.38, "PBEsol": 1.98, "PBEsol on the mesh": 1.81}, "principal_values_in_HSE06_MHz": [96.3, 90.0, 88.9], "axis_of_b_in_HSE06": "0.29 -0.29 0.91"}, {"nucleus": "³¹P", "count": 3, "place_Å": "-4.79 4.79 -0.64", "from_the_nearest_atom_with_the_most_spin_Å": 6.14, "neighbours": "4 Ga at 2.36 to 2.38 Å", "spin_on_each_atom": {"HSE06": 0.012, "DD-PBE0": 0.012, "r²SCAN": 0.013, "PBEsol": 0.013, "PBEsol on the mesh": 0.012}, "spin_in_its_sphere_in_HSE06": {"s": 0.003, "p": 0.004}, "isotropic_a_MHz": {"HSE06": 66.9, "DD-PBE0": 69.2, "r²SCAN": 72.5, "PBEsol": 74.3, "PBEsol on the mesh": 66.7}, "axial_b_MHz": {"HSE06": 2.58, "DD-PBE0": 2.69, "r²SCAN": 2.76, "PBEsol": 2.58, "PBEsol on the mesh": 2.62}, "principal_values_in_HSE06_MHz": [72.1, 64.8, 63.8], "axis_of_b_in_HSE06": "0.53 -0.53 0.66"}, {"nucleus": "⁶⁹Ga", "count": 6, "place_Å": "4.68 3.43 -2.01", "from_the_nearest_atom_with_the_most_spin_Å": 6.48, "neighbours": "4 P at 2.36 to 2.38 Å", "spin_on_each_atom": {"HSE06": 0.008, "DD-PBE0": 0.007, "r²SCAN": 0.007, "PBEsol": 0.007, "PBEsol on the mesh": 0.009}, "spin_in_its_sphere_in_HSE06": {"s": 0.003, "p": 0.002, "d": 0.001}, "isotropic_a_MHz": {"HSE06": 44.9, "DD-PBE0": 44.8, "r²SCAN": 43.9, "PBEsol": 42.0, "PBEsol on the mesh": 51.7}, "axial_b_MHz": {"HSE06": 1.4, "DD-PBE0": 1.31, "r²SCAN": 1.4, "PBEsol": 1.15, "PBEsol on the mesh": 1.27}, "principal_values_in_HSE06_MHz": [47.7, 43.8, 43.1], "axis_of_b_in_HSE06": "-0.32 -0.30 0.90"}, {"nucleus": "³¹P", "count": 3, "place_Å": "-1.97 1.97 -0.58", "from_the_nearest_atom_with_the_most_spin_Å": 2.33, "neighbours": "1 Si at 2.33 Å and 3 Ga at 2.39 to 2.42 Å", "spin_on_each_atom": {"HSE06": 0.025, "DD-PBE0": 0.025, "r²SCAN": 0.023, "PBEsol": 0.024, "PBEsol on the mesh": 0.023}, "spin_in_its_sphere_in_HSE06": {"s": 0.001, "p": 0.002, "d": 0.004}, "isotropic_a_MHz": {"DD-PBE0": 38.4, "PBEsol": 35.8, "PBEsol on the mesh": 26.5}, "axial_b_MHz": {"HSE06": 3.46, "DD-PBE0": 3.33, "r²SCAN": 3.07, "PBEsol": 2.86, "PBEsol on the mesh": 2.72}, "principal_values_in_HSE06_MHz": [43.1, 34.6, 30.9], "axis_of_b_in_HSE06": "0.49 -0.49 0.72"}], "agreement_between_methods": {"about": "Each is against HSE06. The overlap is 1 − Σ|s − s′|/Σ(|s| + |s′|) over all atoms, and is 1 where their spins are the same. The counts and the mean are over the shells above that have a principal value of 5 MHz or more in HSE06, and the mean is of the changes' sizes, in the principal value whose axis lies nearest to that of HSE06's largest.", "DD-PBE0": {"overlap_of_the_atoms'_spins": 0.97, "shells_with_the_same_sign_of_a": "8 of 8", "same_strongest_shell": true, "mean_change_in_the_largest_principal_value_percent": 3}, "r²SCAN": {"overlap_of_the_atoms'_spins": 0.97, "shells_with_the_same_sign_of_a": "8 of 8", "same_strongest_shell": true, "mean_change_in_the_largest_principal_value_percent": 4}, "PBEsol": {"overlap_of_the_atoms'_spins": 0.93, "shells_with_the_same_sign_of_a": "8 of 8", "same_strongest_shell": true, "mean_change_in_the_largest_principal_value_percent": 10}}, "host_crystal": {"space_group": "F-43m", "primitive_cell_Å": ["2.7260 -2.7260 0.0000", "-2.7260 0.0000 -2.7260", "2.7260 2.7260 0.0000"], "supercell_matrix": [[-3, -6, -3], [-3, 0, 3], [-3, 0, -3]], "nearest_image_Å": 16.4}, "run_times": ["a rough start in PBEsol or PBEsol+U, an HSE06 relaxation, and the couplings in HSE06 and then in the three other methods, and in PBEsol on a mesh, in VASP (216 atoms): 10,695 s on 32 vCPUs (AMD EPYC)."]}